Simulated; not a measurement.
{"subject": "A step of wet etching: the Al–P bond of AlCl₂(H₂O)–PH₂, attacked in water by H₃O⁺ (hydrolysis), with 3 further water molecules", "context": "The cluster is a free molecule that stands for one site of AlP, with no lattice to hold it. A metal starts with at most four neighbours here, fewer than it has in many solids, and so may react far more easily than its film. Its levels include its uptake of water, which is taken to be fast, so they aren't like for like with a nonmetal's. It can take up only the case's own few waters, which it shares with any second metal, so it may still have too few. The etchant is met in acid baths. Clusters and etchants are crossed systematically, so this needn't be a workable etch, and one step's rate isn't a film's etch rate.", "cluster_smiles": "[OH2]->[Al:1]([Cl])([Cl])[PH2:2]", "etchant_smiles": "[OH3+:3]", "numbered_atoms": "1 is the centre, 2 leaves it, and 3 or an atom like it attacks. Protons on N, O, S and halogens are free to move, so the names are of the starting forms.", "total_charge": 1, "method": {"search": "A learned potential (OrbMol-v2), with a correction for the solvent that we fitted to DFT, searched at random for the complexes, intermediates and saddles, with protons passing directly or by way of the other molecules. It kept only paths on which the named etchant breaks the named bond, though a water may bind the centre too, and which leave the cluster's other bonds whole. So an attack by another of the molecules, on another bond or on a capping group may be faster. Most of that search ran on a quicker network that we taught to copy the potential, which then refined the lowest. A second search tried more of the waters on each metal, and other ways of sharing them and their protons, at the minima and saddles of the likelier paths, and a third did so again at those that then seemed to decide the barrier. DFT converged those that seemed clearly lower, and ωB97M-V chose among them. B3LYP-D4 binds each of a metal's ligands about 10 kJ/mol more weakly than ωB97M-V. That, and its liking for H₃O⁺, were then allowed for in choosing those forms, the paths and the side wells. All structures are closed shells, so no path by way of radicals, or of the solid's own electrons and holes, was searched.", "structures_and_vibrations": "B3LYP-D4 in PySCF, in a C-PCM continuum of water with SMD's radii (but at least 2 Å for metals), then converged the lowest candidates, followed each saddle downhill to both its ends by relaxations in short steps, and gave the vibrations, by differences of its forces. Its basis is def2-SVP on H to F, and def2-TZVP on heavier atoms without the main groups' f functions, with diffuse functions on N, chalcogens and halogens. Every structure, vibration and energy here is from DFT or beyond. ", "energies": "Final energies are single points by PySCF, in the def2-TZVPD basis with density fitting, in SMD's continuum of water at 25 °C, with SMD18's radii for Br and I and at least 2 Å for each metal. Elements past Kr have def2's scalar-relativistic core potentials, and there is no other relativity, no spin–orbit coupling and no counterpoise correction. The second continuum is C-PCM, with 1.2 times the van der Waals radii (1.32 Å for H, and at least 2.4 Å for metals) and no surface tensions. The values in a vacuum are on the same structures. There most ions with two or more negative charges don't bind their last electrons, which only the basis holds in. CCSD(T) is a composite estimate of its basis limit in a vacuum, with ωB97M-V's solvation energy added: Hartree–Fock in quadruple zeta, MP2's correlation extrapolated from triple and quadruple zeta (both by PySCF), and Psi4's DLPNO-CCSD(T) less its local MP2 in triple zeta, with its normal cut-offs, but for a tight one on pairs and looser ones on triples. The bases are jun-cc-pV(n+d)Z for H, B to F and Al to Cl, cc-pwCVnZ for the d block, and aug-cc-pwCVnZ less its highest diffuse shell for the heavier p block, with core potentials from Cu on. The d block's outer cores and the heavier p block's d shells are correlated, and other cores are frozen. On 14 small reactions of ours, the local approximation was 0.014 eV (0.6% of their mean size) from canonical CCSD(T) on average, and at most 0.04 eV (3%), and bound every complex a little too weakly.", "charges_and_bond_orders": "Charges, Wiberg's bond orders (both in intrinsic atomic orbitals) and frontier levels are ωB97M-V's in SMD. Atoms are numbered by their lines in that point's own structure, and angles are in degrees.", "free_energies": "A free energy adds to each method's energy the zero-point and thermal terms of a rigid rotor and harmonic oscillator, with Grimme's free-rotor entropy for soft modes, at 1 mol/L. Each state is the lowest arrangement that was found for it, with no symmetry number or entropy of conformers, so values are for one bond. Changes of conformer and of hydrogen bonds, the moves of protons away from an intermediate's centre or within the reactants' and products' complexes, and a metal's uptake of water are all taken to be fast.", "barriers_and_rates": "The barrier is the largest rise in free energy along the path, from the separate reactants, their complex, or any intermediate that is reached before that rise's top. B3LYP-D4, with estimated thermal terms, judges which minima off the path are so reached. But where such a minimum seemed deep enough to raise the barrier, and its way in lay within about 30 kJ/mol of that top, ωB97M-V at 25 °C settles it for all methods. Every method's barrier is along the path that is lowest by ωB97M-V, which needn't be its own lowest. Rates are Eyring's, with no tunnelling or recrossing. The continuum is that of pure water at 25 °C at every temperature, which is a rough stand-in for a hot or concentrated bath, and its own entropy is counted in the energy. Bringing molecules together costs a gas's entropy here, so a barrier from the separate reactants probably grows too fast with temperature, by roughly 15 kJ/mol in 100 K, and these rates give no reliable activation energy."}, "known_errors": "These calculations missed their check against measurements, in every method. On 31 measured rates of molecules in water, ωB97M-V's barriers are 13 kJ/mol (17%) off on average, which is over a hundredfold in rate. It orders 49 of 53 clearly different pairs of molecules' rates rightly, but its differences are about as far off as the measured ones are large. Against 19 etch rates of Si, Ge and their compounds, each taken as one site's barrier, it's 27 kJ/mol (30%) off, and orders only 16 of 21 clear pairs rightly, so it doesn't predict selectivities. Its 22 activation energies are 30 kJ/mol (51%) too low on average. No molecule tested an oxidation, fluoride's attack on Si, or any bond of Si or Ge but Si–O, and nothing tested HfO₂, ZrO₂, a low-k film or any III–V compound but AlN. For metals, ωB97M-V's barriers are 15 kJ/mol (29%) too low on average for eight exchanges on dissolved Al and Ga. Against nine etch rates of metals' oxides they are 44 (54%) too low, and order only 8 of 14 clear pairs rightly. Water's own path also runs in such a bath, so a barrier above water's doesn't mean that this etchant slows the step. In our own tests, three new searches in place of the one, with an earlier and less thorough way of following them up, moved 102 barriers by 4 kJ/mol (6%) on average, 13 of them by over 10, and by at most 26. Converging and vibrating the structures again in a triple-zeta basis on every atom moved 21 smaller cases' barriers by 1.2 kJ/mol (1.4%) on average, and by at most 4. The forces leave out the grid's response. Adding it, on a finer grid, moved 34 structures' free energies by 0.3 kJ/mol on average (0.4% of a typical barrier), and by at most 3.", "separate_reactants": {"about": "The zero of every level is the cluster alone at 1 mol/L, and the etchant together with its waters at 1 mol/L, each in the continuum. Its metal has taken up no more water there, so the other levels include any that it then binds.", "cluster": {"centre": "Al2", "centre's_charge": 1.02, "centre's_neighbours": [{"atoms": "Al2–P3", "group": "PH₂, which leaves", "length_ang": 2.335, "bond_order": 0.88, "charge": -0.32}, {"atoms": "Al2–O1", "group": "OH₂", "length_ang": 1.885, "bond_order": 0.38, "charge": -0.7, "hydrogen_bonds_accepted": 0, "angle_from_the_leaving_atom": 109}, {"atoms": "Al2–Cl4", "group": "Cl", "length_ang": 2.168, "bond_order": 0.79, "charge": -0.47, "hydrogen_bonds_accepted": 0, "angle_from_the_leaving_atom": 114}, {"atoms": "Al2–Cl5", "group": "Cl", "length_ang": 2.162, "bond_order": 0.8, "charge": -0.47, "hydrogen_bonds_accepted": 0, "angle_from_the_leaving_atom": 115}], "highest_filled_eV": -9.093, "lowest_empty_eV": 0.483}, "etchant_with_its_waters": {"molecules": "H₃O⁺ + 3 H₂O", "highest_filled_eV": -12.24, "imaginary_modes_counted_as_real_per_cm": ["30i"]}}, "mechanism": "hydrolysis, in which the metal's uptake of water isn't counted as a step of its own", "lowest_path_found": [{"point": "the reactants' complex", "molecules": "AlH₄POCl₂ + H₃O⁺ + 3 H₂O", "free_energy_at_25_C_kJ_per_mol": {"ωB97M-V": 20.6, "PBE0-D3(BJ)": 10.4, "r²SCAN-D4": 13.2, "LC-ωPBE-D3(BJ)": 18.0, "CCSD(T)": 22.7, "ωB97M-V in C-PCM": 25.7}, "energy_without_thermal_terms_by_ωB97M-V_kJ_per_mol": -47.4, "centre": "Al2", "centre's_charge": 1.02, "centre's_neighbours": [{"atoms": "Al2–P5", "group": "PH₂, which leaves", "length_ang": 2.347, "bond_order": 0.83, "charge": -0.32}, {"atoms": "Al2–O1", "group": "OH₂", "length_ang": 1.849, "bond_order": 0.41, "charge": -0.74, "hydrogen_bonds_accepted": 0, "angle_from_the_leaving_atom": 108}, {"atoms": "Al2–Cl3", "group": "Cl", "length_ang": 2.167, "bond_order": 0.79, "charge": -0.47, "hydrogen_bonds_accepted": 0, "angle_from_the_leaving_atom": 112}, {"atoms": "Al2–Cl4", "group": "Cl", "length_ang": 2.168, "bond_order": 0.79, "charge": -0.47, "hydrogen_bonds_accepted": 0, "angle_from_the_leaving_atom": 116}]}, {"point": "saddle 1", "what": "Between the two ends of its descents, H19 moves from O8 to P5.", "unstable_mode_per_cm": "1107i", "that_mode_mostly_changes": ["O8–H19", "P5–H19"], "free_energy_at_25_C_kJ_per_mol": {"ωB97M-V": 46.0, "PBE0-D3(BJ)": 27.1, "r²SCAN-D4": 24.5, "LC-ωPBE-D3(BJ)": 34.7, "CCSD(T)": 46.8, "ωB97M-V in C-PCM": 40.2}, "energy_without_thermal_terms_by_ωB97M-V_kJ_per_mol": -14.8, "centre": "Al2", "centre's_charge": 1.07, "centre's_neighbours": [{"atoms": "Al2–P5", "group": "PH₂, which leaves", "length_ang": 2.37, "bond_order": 0.73, "charge": -0.09}, {"atoms": "Al2–O1", "group": "OH₂", "length_ang": 1.818, "bond_order": 0.44, "charge": -0.76, "hydrogen_bonds_accepted": 0, "angle_from_the_leaving_atom": 106}, {"atoms": "Al2–Cl3", "group": "Cl", "length_ang": 2.153, "bond_order": 0.82, "charge": -0.45, "hydrogen_bonds_accepted": 0, "angle_from_the_leaving_atom": 113}, {"atoms": "Al2–Cl4", "group": "Cl", "length_ang": 2.153, "bond_order": 0.82, "charge": -0.46, "hydrogen_bonds_accepted": 0, "angle_from_the_leaving_atom": 111}], "other_changing_bonds": [{"atoms": "P5–H19", "length_ang": 1.7, "bond_order": 0.53}, {"atoms": "O8–H19", "length_ang": 1.245, "bond_order": 0.39}]}, {"point": "intermediate 1", "what": "an intermediate with the bond whole, and no new group other than water on the metal", "molecules": "AlH₉PO₃Cl₂⁺ + 2 H₂O", "free_energy_at_25_C_kJ_per_mol": {"ωB97M-V": -72.4, "PBE0-D3(BJ)": -59.6, "r²SCAN-D4": -69.6, "LC-ωPBE-D3(BJ)": -73.2, "CCSD(T)": -69.3, "ωB97M-V in C-PCM": -87.1}, "energy_without_thermal_terms_by_ωB97M-V_kJ_per_mol": -144.7, "centre": "Al2", "centre's_charge": 1.1, "centre's_neighbours": [{"atoms": "Al2–P5", "group": "PH₃, which leaves", "length_ang": 2.545, "bond_order": 0.48, "charge": 0.24}, {"atoms": "Al2–O1", "group": "OH₂", "length_ang": 1.925, "bond_order": 0.37, "charge": -0.71, "hydrogen_bonds_accepted": 0, "angle_from_the_leaving_atom": 178}, {"atoms": "Al2–Cl3", "group": "Cl", "length_ang": 2.273, "bond_order": 0.65, "charge": -0.54, "hydrogen_bonds_accepted": 0, "angle_from_the_leaving_atom": 87}, {"atoms": "Al2–Cl4", "group": "Cl", "length_ang": 2.27, "bond_order": 0.65, "charge": -0.54, "hydrogen_bonds_accepted": 0, "angle_from_the_leaving_atom": 89}, {"atoms": "Al2–O6", "group": "OH₂", "length_ang": 1.961, "bond_order": 0.34, "charge": -0.71, "hydrogen_bonds_accepted": 0, "angle_from_the_leaving_atom": 87}, {"atoms": "Al2–O7", "group": "OH₂", "length_ang": 1.94, "bond_order": 0.35, "charge": -0.71, "hydrogen_bonds_accepted": 0, "angle_from_the_leaving_atom": 89}]}, {"point": "saddle 2", "what": "Between the two ends of its descents, Al2–P5 breaks.", "unstable_mode_per_cm": "26i", "that_mode_mostly_changes": ["Al2–P5"], "free_energy_at_25_C_kJ_per_mol": {"ωB97M-V": -71.1, "PBE0-D3(BJ)": -50.7, "r²SCAN-D4": -63.4, "LC-ωPBE-D3(BJ)": -63.7, "CCSD(T)": -66.3, "ωB97M-V in C-PCM": -81.8}, "energy_without_thermal_terms_by_ωB97M-V_kJ_per_mol": -140.8, "centre": "Al2", "centre's_charge": 1.18, "centre's_neighbours": [{"atoms": "Al2–P5", "group": "PH₃, which leaves", "length_ang": 3.18, "bond_order": 0.19, "charge": 0.11}, {"atoms": "Al2–O1", "group": "OH₂", "length_ang": 1.911, "bond_order": 0.37, "charge": -0.71, "hydrogen_bonds_accepted": 0, "angle_from_the_leaving_atom": 79}, {"atoms": "Al2–Cl3", "group": "Cl", "length_ang": 2.206, "bond_order": 0.73, "charge": -0.51, "hydrogen_bonds_accepted": 0, "angle_from_the_leaving_atom": 178}, {"atoms": "Al2–Cl4", "group": "Cl", "length_ang": 2.237, "bond_order": 0.69, "charge": -0.52, "hydrogen_bonds_accepted": 0, "angle_from_the_leaving_atom": 79}, {"atoms": "Al2–O6", "group": "OH₂", "length_ang": 1.895, "bond_order": 0.38, "charge": -0.72, "hydrogen_bonds_accepted": 0, "angle_from_the_leaving_atom": 80}, {"atoms": "Al2–O7", "group": "OH₂", "length_ang": 1.915, "bond_order": 0.37, "charge": -0.71, "hydrogen_bonds_accepted": 0, "angle_from_the_leaving_atom": 80}]}, {"point": "the products' complex", "molecules": "AlH₈O₄Cl₂⁺ + H₃P + H₂O", "free_energy_at_25_C_kJ_per_mol": {"ωB97M-V": -99.7, "PBE0-D3(BJ)": -74.6, "r²SCAN-D4": -92.0, "LC-ωPBE-D3(BJ)": -89.5, "CCSD(T)": -95.9, "ωB97M-V in C-PCM": -113.9}, "energy_without_thermal_terms_by_ωB97M-V_kJ_per_mol": -166.0, "centre": "Al2", "centre's_charge": 1.22, "centre's_neighbours": [{"atoms": "Al2–P5", "group": "PH₃, which leaves", "length_ang": 4.391, "bond_order": 0, "charge": 0.07}, {"atoms": "Al2–O1", "group": "OH₂", "length_ang": 1.955, "bond_order": 0.34, "charge": -0.71, "hydrogen_bonds_accepted": 0}, {"atoms": "Al2–Cl3", "group": "Cl", "length_ang": 2.267, "bond_order": 0.66, "charge": -0.54, "hydrogen_bonds_accepted": 0}, {"atoms": "Al2–Cl4", "group": "Cl", "length_ang": 2.267, "bond_order": 0.66, "charge": -0.55, "hydrogen_bonds_accepted": 0}, {"atoms": "Al2–O7", "group": "OH₂", "length_ang": 1.968, "bond_order": 0.33, "charge": -0.69, "hydrogen_bonds_accepted": 0}, {"atoms": "Al2–O8", "group": "OH₂", "length_ang": 1.95, "bond_order": 0.34, "charge": -0.71, "hydrogen_bonds_accepted": 0}, {"atoms": "Al2–O9", "group": "OH₂", "length_ang": 1.942, "bond_order": 0.35, "charge": -0.69, "hydrogen_bonds_accepted": 0}]}], "barrier": {"at_25_C_kJ_per_mol": {"ωB97M-V": 46.0, "PBE0-D3(BJ)": 27.1, "r²SCAN-D4": 24.5, "LC-ωPBE-D3(BJ)": 34.7, "CCSD(T)": 46.8, "ωB97M-V in C-PCM": 40.2}, "range_over_the_methods_kJ_per_mol": 22.3, "that_range_as_percent_of_ωB97M-V's_barrier": 49, "by_ωB97M-V_it_runs": "from the separate reactants to saddle 1", "its_parts_by_ωB97M-V_kJ_per_mol": {"energy_in_a_vacuum": -38.9, "the_continuum": 24.1, "zero_point_energy": 1.1, "thermal_enthalpy": -5.2, "minus_T_times_entropy": 64.9}, "the_same_rise_by_the_structures'_B3LYP-D4_kJ_per_mol": 25.3}, "rates": [{"celsius": 25, "barrier_by_ωB97M-V_kJ_per_mol": 46.0, "log10_of_the_rate_per_second_with_1_mol_per_L_of_etchant": {"ωB97M-V": 4.7, "PBE0-D3(BJ)": 8.0, "r²SCAN-D4": 8.5, "LC-ωPBE-D3(BJ)": 6.7, "CCSD(T)": 4.6, "ωB97M-V in C-PCM": 5.7}}, {"celsius": 80, "barrier_by_ωB97M-V_kJ_per_mol": 57.8, "log10_of_the_rate_per_second_with_1_mol_per_L_of_etchant": {"ωB97M-V": 4.3, "PBE0-D3(BJ)": 7.1, "r²SCAN-D4": 7.5, "LC-ωPBE-D3(BJ)": 6.0, "CCSD(T)": 4.2, "ωB97M-V in C-PCM": 5.2}}, {"celsius": 160, "barrier_by_ωB97M-V_kJ_per_mol": 74.8, "log10_of_the_rate_per_second_with_1_mol_per_L_of_etchant": {"ωB97M-V": 3.9, "PBE0-D3(BJ)": 6.2, "r²SCAN-D4": 6.5, "LC-ωPBE-D3(BJ)": 5.3, "CCSD(T)": 3.8, "ωB97M-V in C-PCM": 4.6}}], "net_reaction": {"about": "That bond's reaction with the neutral reagent, between separate molecules in the continuum with no explicit water, each at 1 mol/L but for water, which is pure. Against eight measured equilibria, ωB97M-V's net reactions are 28 kJ/mol (109%) too favourable for the four in which HF replaces a borate's OH, and 6 (47%) off on average for the rest.", "smiles": "O + [OH2]->[Al]([PH2])([Cl])[Cl] >> P + [OH][Al](<-[OH2])([Cl])[Cl]", "free_energy_at_25_C_kJ_per_mol": {"ωB97M-V": -90.6, "PBE0-D3(BJ)": -75.7, "r²SCAN-D4": -89.5, "LC-ωPBE-D3(BJ)": -81.8, "CCSD(T)": -89.0, "ωB97M-V in C-PCM": -94.2}, "energy_without_thermal_terms_by_ωB97M-V_kJ_per_mol": -73.3}, "starts_in_the_search": 10924, "doubts": ["Some of these results are doubtful; see the notes after them."], "series": ["AlCl₂(H₂O) bound to an element of group V, in which what changes is the group that leaves", "AlCl₂(H₂O)–PH₂ with each etchant"], "structures_ang": {"the separate cluster": ["O -0.726 -1.080 -0.603", "Al -0.418 0.683 -0.010", "P 1.607 0.749 1.151", "Cl -0.432 1.909 -1.798", "Cl -2.173 1.078 1.190", "H 0.024 -1.627 -0.903", "H -1.510 -1.335 -1.124", "H 1.312 -0.397 1.942", "H 2.316 0.019 0.155"], "the reactants' complex": ["O 1.474 -0.171 0.875", "Al 0.446 0.417 2.295", "Cl -0.008 -1.396 3.390", "Cl 1.784 1.692 3.428", "P -1.479 1.436 1.421", "O 0.754 -2.394 -0.382", "O -2.517 0.007 -1.401", "O -0.181 -0.635 -2.116", "O 1.380 1.338 -1.307", "H 1.548 0.455 0.095", "H 1.261 -1.068 0.478", "H -0.913 2.716 1.179", "H -2.091 1.781 2.655", "H 0.093 -2.937 0.080", "H 0.138 -1.379 -1.516", "H 1.439 -3.012 -0.688", "H -3.088 -0.764 -1.246", "H -2.404 0.430 -0.516", "H -1.159 -0.396 -1.829", "H 0.398 0.160 -1.898", "H 0.942 2.196 -1.177", "H 2.184 1.525 -1.820"], "saddle 1": ["O -0.314 1.158 -1.400", "Al 0.531 2.372 -0.342", "Cl 2.151 3.193 -1.499", "Cl -0.947 3.841 0.198", "P 1.271 1.194 1.576", "O 0.952 -1.093 -1.885", "O -0.910 -2.104 -0.092", "O -0.189 -1.262 2.284", "O -2.497 0.076 -0.642", "H -1.232 0.797 -1.094", "H 0.214 0.342 -1.667", "H 1.363 2.127 2.630", "H 2.638 0.911 1.374", "H 1.879 -1.100 -1.596", "H 0.963 -1.420 -2.800", "H 0.428 -1.888 2.702", "H -0.450 -1.659 1.391", "H -0.210 -1.893 -0.754", "H 0.447 -0.223 2.029", "H -1.132 -3.041 -0.213", "H -2.852 0.463 0.175", "H -2.107 -0.791 -0.376"], "intermediate 1": ["O -0.535 1.120 1.337", "Al 0.407 1.144 -0.342", "Cl 2.147 2.368 0.458", "Cl -0.853 2.865 -1.120", "P 1.641 1.098 -2.568", "O -0.861 -0.113 -1.154", "O 1.342 -0.474 0.179", "O -1.512 -1.062 2.521", "O -0.553 -2.299 0.306", "H -0.898 0.289 1.764", "H -1.172 1.833 1.502", "H 2.836 0.355 -2.660", "H 2.091 2.350 -3.025", "H 0.974 0.633 -3.721", "H -1.750 0.226 -1.347", "H -0.594 -3.256 0.155", "H 0.810 -1.308 0.315", "H 1.995 -0.403 0.895", "H -2.466 -1.005 2.697", "H -1.103 -1.242 3.383", "H -0.993 -2.105 1.167", "H -0.952 -1.014 -0.742"], "saddle 2": ["O -1.879 -0.297 -1.048", "Al -0.069 0.153 -1.465", "Cl -0.389 1.772 -2.928", "Cl 0.093 -1.658 -2.768", "P 0.381 -2.125 0.707", "O -0.094 1.190 0.121", "O 1.837 0.219 -1.301", "O -2.611 1.200 1.013", "O 2.358 0.947 1.185", "H -2.381 0.199 -0.346", "H -2.495 -0.614 -1.728", "H 0.486 -2.072 2.121", "H -0.558 -3.186 0.669", "H 1.526 -2.938 0.508", "H 0.682 1.190 0.736", "H -0.935 1.312 0.631", "H 2.358 -0.495 -1.706", "H 2.245 0.444 -0.417", "H -3.161 1.995 0.923", "H -2.880 0.782 1.848", "H 2.918 1.711 1.398", "H 2.569 0.268 1.847"], "the products' complex": ["O -1.496 1.130 0.464", "Al -0.173 0.211 -0.644", "Cl 1.371 -1.057 -1.716", "Cl 0.543 2.235 -1.376", "P 4.115 0.262 0.304", "O -3.084 -0.734 1.530", "O -1.466 0.180 -2.127", "O -1.068 -1.426 -0.077", "O 0.925 0.193 0.958", "H -2.213 0.607 0.911", "H -1.888 1.948 0.119", "H 5.235 0.756 1.019", "H 4.385 0.947 -0.906", "H -3.075 -0.879 2.490", "H -4.002 -0.877 1.247", "H 1.913 0.221 0.856", "H -1.825 -0.678 -2.414", "H -1.256 0.686 -2.930", "H -0.518 -2.196 0.141", "H -1.820 -1.386 0.571", "H 4.703 -0.969 -0.078", "H 0.694 0.826 1.659"]}, "notes_on_the_results": {"doubts": ["For saddle 2: the surface is so flat that the vibrations don't confirm it as a saddle."]}, "run_times": ["search by a learned potential (OrbMol-v2) plus a model of solvation, 5 runs (13 to 22 atoms): 116 to 1,147 s each on 16 vCPUs (AMD EPYC, Intel Xeon).", "convergence of saddles, with the descents to their ends, by B3LYP-D4 in C-PCM water, in PySCF, 4 runs (22 atoms): 293 to 602 s each on 8 vCPUs (AMD EPYC, Intel Xeon).", "relaxation of the lowest candidates by B3LYP-D4 in C-PCM water, in PySCF, 3 runs (22 atoms): 362 to 404 s each on 8 vCPUs (Intel Xeon).", "vibrations by B3LYP-D4 in C-PCM water, in PySCF, 5 runs (22 atoms): 454 to 605 s each on 16 vCPUs (AMD EPYC, Intel Xeon).", "def2-TZVPD single points in PySCF, in four functionals in SMD water, and in ωB97M-V also in C-PCM and a vacuum, 11 runs (3 to 22 atoms): 18 to 676 s each on 4 vCPUs (AMD EPYC).", "search by a learned potential (OrbMol-v2) plus a model of solvation, 4 runs (3 to 9 atoms): 10 to 163 s each on 4 vCPUs (AMD EPYC).", "relaxation of the lowest candidates by B3LYP-D4 in C-PCM water, in PySCF, 5 runs (3 to 13 atoms): 14 to 137 s each on 4 vCPUs (AMD EPYC).", "vibrations by B3LYP-D4 in C-PCM water, in PySCF, 5 runs (3 to 13 atoms): 7 to 173 s each on 4 vCPUs (AMD EPYC, Intel Xeon)."]}